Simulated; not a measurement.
{"material": "amorphous SiO₂/largely crystalline HfO₂ with an oxide layer of 75% Y and 25% Tl", "family": "dipole layers between amorphous silica and largely crystalline hafnia", "design": {"dopant": "Tl", "codopant": "Y", "share": 75}, "added_cations_1e14_per_cm2": {"Tl": 1.81, "Y": 5.44}, "method": "Learned potentials made this structure. NEP89 quenched the two films, and PET-MAD relaxed them, and then, with every mass set to 25 u, melted the middle of the stack at 5000 K, held it at 3200 K for 4.5 ps, cooled it to 1400 K in 9 ps and then to 100 K, and relaxed it. r²SCAN at 500 eV (PAW, Γ point, dipole correction) then relaxed it for up to 12 steps, towards 0.12 eV/Å. Atoms tagged 0 stayed where the potentials put them, and those tagged 2 moved as one body. The undoped stacks' and crystalline oxides' values were calculated beforehand in the DFT code, with the same PAW files. A threshold shift is the vacuum step of a blank, which is the same stack with a layer of HfO₂, less this stack's.", "check_against_measurements": "This method missed its check: for six elements, differences between mean shifts were 0.32 V off, where 0.25 was allowed and predicting no change gives 0.44. That supports a large change's direction, and not its size. The other quantities are unchecked. No measured shift was compared for Tl. Measured with Y alone, in other stacks: −0.14 V for 0.1 nm of its oxide, and −0.22 V for 0.7 nm (Zheng et al., IEEE Transactions on Electron Devices, 2022).", "limits": "There is no silicon channel, gate metal or fixed charge, and the layer was put at the interface by hand. The potentials have no explicit long-range electrostatics. PET-MAD's energies favour large dipoles more than r²SCAN's do, so it probably exaggerates differences between layers. The slab's free faces can set its gap. The melt's height is fixed by an assumed volume for each oxide, which the added thickness mostly repeats.", "note": "This is one small glass. Its step scatters from glass to glass by 0.6 to 1.2 V, depending on the layer, so only the mean of many is a prediction. A state's shares are as the DFT code divides it among the atoms, and another division would give other shares.", "zero_of_the_shifts": "The blank only adds HfO₂ to HfO₂, which should shift nothing, yet its vacuum step lies 0.26 ± 0.05 V from that of the stack with no layer, for an unknown cause. So the zero of these shifts is unsure by about that much, and those from the blank were mostly more negative than the measured ones.", "threshold_shift_of_all_cells_V": {"mean": -0.614, "standard_error": 0.071, "cells": 126, "mean_from_the_stack_with_no_layer": -0.345}, "r2SCAN": {"vacuum_step_hafnia_less_silica_eV": -1.099, "slab_gap_eV": 4.007, "highest_filled_state_shares": {"O": 0.67, "Si": 0.01, "Hf": 0.03, "Y": 0.01, "Tl": 0.29}, "lowest_empty_state_shares": {"O": 0.39, "Si": 0.0, "Hf": 0.61, "Y": 0.0, "Tl": 0.0}, "threshold_shift_V": -0.485, "largest_force_left_eV_per_angstrom": 0.279, "dopants": {"Tl": {"effective_coordination_number": 4.66, "oxygen_bond_angstrom": 2.723, "share_of_its_oxygens_on_Si": 0.36, "share_of_its_oxygens_on_Hf": 0.64}, "Y": {"effective_coordination_number": 4.79, "oxygen_bond_angstrom": 2.25, "share_of_its_oxygens_on_Si": 0.39, "share_of_its_oxygens_on_Hf": 0.61}}, "Si_O_Si_bridges": 44, "oxygens_on_one_Si": 8, "O_O_bonds": 0}, "structure_from_the_learned_potentials": {"cell_angstrom": [10.5, 10.5, 29.0], "elements": "O O Si O O O O Si O O O Si O O O Si O Si Si O O O O O O O Si O Si Si O O O Si O O Si O Si O Si O O O O Si O O Si O Si O O O O Si O O Si O O Si Si O O Si Si O Si Si O O O Hf O Hf O Hf Hf Hf Hf Hf O O O O O Hf O O O O O O O Hf O Hf O Hf O Hf O O Hf O Hf O Hf O O O Hf O O O O Hf O O O O O Hf O Hf Hf O O O Hf O Hf O O O O Hf O Hf O O O O Y O Y O O Y Tl O Y Y O O O Y O Tl O O", "tags": "011101100111100111110100110110010101000001100110000011000111101100001101111222121222221211121211222122211122121111222122121211211211111122222121111111111111111111", "positions_angstrom": [[8.967, 6.445, 8.219], [8.602, 7.534, 12.954], [2.286, 2.784, 11.702], [4.968, 6.844, 9.8], [9.405, 0.626, 8.106], [2.21, 1.825, 18.029], [9.228, 4.736, 10.254], [9.169, 3.607, 6.35], [5.308, 5.463, 5.392], [7.137, 0.774, 12.84], [5.064, 10.397, 11.284], [7.596, 6.905, 11.885], [3.859, 8.217, 12.073], [7.286, 8.563, 7.983], [1.901, 3.538, 7.632], [1.638, 9.629, 10.969], [8.458, 0.501, 10.554], [2.055, 4.354, 9.02], [9.63, 10.454, 9.566], [2.741, 9.513, 9.733], [4.008, 9.13, 7.472], [3.657, 4.691, 9.156], [6.119, 5.39, 7.824], [0.86, 5.498, 8.893], [2.538, 10.309, 12.215], [8.513, 2.796, 11.948], [3.455, 10.267, 8.468], [7.535, 5.278, 12.031], [4.066, 9.795, 12.384], [6.698, 5.622, 6.273], [3.082, 10.198, 5.31], [0.537, 0.17, 10.337], [2.336, 0.606, 7.644], [6.117, 0.765, 14.122], [7.866, 4.524, 5.925], [1.097, 2.107, 12.496], [9.377, 0.523, 6.479], [7.292, 7.122, 5.917], [1.704, 3.716, 6.03], [3.676, 7.601, 5.177], [1.979, 0.696, 6.049], [0.963, 8.302, 11.572], [6.061, 7.297, 12.302], [3.804, 6.419, 7.356], [4.608, 0.813, 8.99], [3.333, 5.289, 13.288], [6.318, 2.065, 10.649], [8.884, 2.026, 6.026], [8.414, 7.812, 8.894], [9.402, 3.874, 7.936], [4.685, 5.792, 8.548], [0.396, 0.261, 5.901], [1.716, 3.564, 10.387], [2.75, 3.796, 12.99], [2.661, 4.949, 5.467], [9.754, 5.168, 8.841], [0.123, 4.007, 5.668], [10.069, 4.857, 12.649], [7.619, 1.519, 11.487], [3.918, 5.708, 11.848], [7.799, 7.374, 10.348], [7.172, 8.71, 6.349], [8.832, 4.36, 11.741], [3.685, 2.124, 11.18], [8.358, 9.813, 5.98], [4.127, 9.036, 5.856], [3.829, 6.07, 5.774], [2.122, 2.226, 5.473], [4.714, 7.025, 11.392], [4.899, 1.301, 10.5], [5.762, 9.239, 5.683], [9.574, 8.861, 9.246], [2.208, 9.655, 18.131], [5.548, 3.976, 15.577], [3.847, 1.713, 19.963], [3.905, 9.306, 22.289], [0.404, 5.424, 23.769], [2.152, 1.469, 23.392], [3.96, 8.494, 18.206], [7.401, 4.061, 22.299], [5.801, 5.373, 19.505], [2.154, 6.721, 23.397], [9.143, 5.472, 21.817], [7.405, 7.869, 23.823], [9.141, 0.221, 21.805], [0.403, 7.867, 23.819], [3.918, 9.594, 20.1], [0.403, 4.058, 22.294], [7.42, 9.368, 20.172], [0.482, 9.525, 20.166], [7.43, 3.433, 16.187], [5.656, 8.191, 22.008], [0.538, 2.422, 15.888], [2.152, 5.471, 21.813], [0.431, 4.189, 20.226], [0.615, 8.31, 18.438], [7.4, 2.616, 23.821], [7.402, 9.307, 22.289], [9.15, 2.945, 22.005], [9.17, 5.156, 19.695], [9.152, 8.191, 22.005], [0.402, 9.306, 22.29], [7.397, 0.174, 23.763], [3.678, 3.411, 16.195], [7.247, 8.265, 18.406], [9.474, 4.167, 18.0], [9.149, 1.471, 23.391], [5.651, 2.945, 22.007], [2.154, 0.536, 19.695], [5.654, 5.473, 21.815], [5.705, 9.666, 18.068], [9.181, 9.084, 18.283], [0.304, 2.619, 17.832], [2.06, 6.099, 13.885], [3.904, 0.172, 23.762], [2.154, 2.942, 22.002], [0.403, 2.615, 23.814], [9.167, 0.268, 19.604], [5.65, 0.222, 21.803], [3.903, 7.866, 23.819], [5.423, 7.274, 19.067], [2.153, 8.192, 22.005], [7.37, 4.279, 20.202], [5.654, 6.72, 23.401], [5.286, 1.789, 17.914], [3.799, 3.116, 18.199], [5.651, 1.467, 23.392], [10.466, 5.358, 15.352], [3.884, 4.54, 19.969], [0.395, 0.174, 23.762], [5.53, 0.557, 19.656], [6.72, 5.639, 15.181], [1.932, 5.474, 19.697], [0.679, 7.712, 16.57], [0.123, 6.621, 19.457], [7.415, 1.302, 19.416], [7.4, 5.425, 23.779], [9.152, 6.722, 23.401], [3.9, 2.614, 23.821], [3.903, 4.058, 22.296], [2.15, 0.219, 21.809], [7.801, 6.295, 18.652], [3.903, 5.424, 23.771], [2.502, 7.097, 18.648], [7.313, 1.546, 17.097], [1.932, 4.481, 17.968], [5.748, 7.487, 15.014], [9.389, 1.158, 17.69], [7.408, 7.884, 16.418], [0.187, 6.971, 13.055], [9.218, 9.435, 15.347], [4.419, 5.418, 14.451], [0.643, 3.554, 14.121], [2.035, 6.11, 16.256], [5.382, 4.575, 17.752], [0.33, 1.517, 19.712], [5.536, 2.239, 14.436], [8.507, 5.44, 16.373], [6.908, 0.157, 15.385], [2.709, 1.004, 15.585], [4.018, 7.666, 16.362], [4.87, 10.112, 13.792]]}, "structure_after_r2SCAN": {"cell_angstrom": [10.5, 10.5, 29.0], "elements": "O O Si O O O O Si O O O Si O O O Si O Si Si O O O O O O O Si O Si Si O O O Si O O Si O Si O Si O O O O Si O O Si O Si O O O O Si O O Si O O Si Si O O Si Si O Si Si O O O Hf O Hf O Hf Hf Hf Hf Hf O O O O O Hf O O O O O O O Hf O Hf O Hf O Hf O O Hf O Hf O Hf O O O Hf O O O O Hf O O O O O Hf O Hf Hf O O O Hf O Hf O O O O Hf O Hf O O O O Y O Y O O Y Tl O Y Y O O O Y O Tl O O", "tags": "011101100111100111110100110110010101000001100110000011000111101100001101111222121222221211121211222122211122121111222122121211211211111122222121111111111111111111", "positions_angstrom": [[8.967, 6.445, 8.219], [8.59, 7.442, 12.977], [2.212, 2.689, 11.616], [5.006, 6.817, 9.79], [9.405, 0.626, 8.106], [2.381, 1.33, 17.757], [9.183, 4.66, 10.206], [9.169, 3.607, 6.35], [5.308, 5.463, 5.392], [7.347, 0.56, 12.785], [5.1, 10.36, 11.273], [7.616, 6.874, 11.864], [3.872, 8.116, 11.99], [7.286, 8.563, 7.983], [1.901, 3.538, 7.632], [1.683, 9.571, 10.987], [8.537, 0.534, 10.507], [2.041, 4.341, 9.014], [9.69, 10.436, 9.544], [2.776, 9.482, 9.733], [4.008, 9.13, 7.472], [3.632, 4.715, 9.17], [6.119, 5.39, 7.824], [0.86, 5.498, 8.893], [2.631, 10.217, 12.233], [8.549, 2.775, 12.019], [3.455, 10.267, 8.468], [7.465, 5.243, 11.932], [4.155, 9.67, 12.365], [6.698, 5.622, 6.273], [3.082, 10.198, 5.31], [0.599, 0.108, 10.308], [2.336, 0.606, 7.644], [6.276, 0.616, 14.03], [7.866, 4.524, 5.925], [1.067, 1.88, 12.356], [9.377, 0.523, 6.479], [7.292, 7.122, 5.917], [1.704, 3.716, 6.03], [3.676, 7.601, 5.177], [1.979, 0.696, 6.049], [0.961, 8.283, 11.615], [6.089, 7.286, 12.284], [3.804, 6.419, 7.356], [4.608, 0.813, 8.99], [3.247, 5.157, 13.174], [6.344, 2.019, 10.714], [8.884, 2.026, 6.026], [8.414, 7.812, 8.894], [9.402, 3.874, 7.936], [4.685, 5.792, 8.548], [0.396, 0.261, 5.901], [1.655, 3.443, 10.286], [2.436, 3.804, 12.825], [2.661, 4.949, 5.467], [9.754, 5.168, 8.841], [0.123, 4.007, 5.668], [10.01, 4.887, 12.595], [7.679, 1.463, 11.49], [4.123, 5.536, 11.87], [7.813, 7.388, 10.347], [7.172, 8.71, 6.349], [8.791, 4.362, 11.701], [3.676, 2.1, 11.17], [8.358, 9.813, 5.98], [4.127, 9.036, 5.856], [3.829, 6.07, 5.774], [2.122, 2.226, 5.473], [4.758, 6.927, 11.382], [4.908, 1.276, 10.517], [5.762, 9.239, 5.683], [9.592, 8.847, 9.217], [2.322, 9.161, 17.804], [5.599, 3.667, 15.236], [4.019, 1.152, 19.673], [4.039, 8.768, 21.944], [0.538, 4.887, 23.424], [2.286, 0.932, 23.047], [4.07, 8.019, 17.909], [7.535, 3.524, 21.954], [5.932, 4.901, 19.192], [2.288, 6.184, 23.052], [9.277, 4.934, 21.472], [7.539, 7.332, 23.479], [9.275, -0.316, 21.461], [0.537, 7.33, 23.475], [4.032, 9.054, 19.792], [0.537, 3.521, 21.949], [7.51, 8.91, 19.83], [0.622, 8.993, 19.828], [7.634, 3.231, 15.532], [5.79, 7.654, 21.663], [0.626, 2.045, 15.663], [2.286, 4.933, 21.469], [0.543, 3.669, 19.83], [0.721, 7.835, 18.049], [7.534, 2.079, 23.476], [7.536, 8.77, 21.944], [9.284, 2.408, 21.66], [9.28, 4.664, 19.336], [9.286, 7.654, 21.66], [0.536, 8.769, 21.946], [7.531, -0.363, 23.418], [3.93, 2.765, 15.995], [7.361, 7.824, 18.075], [9.36, 3.536, 17.68], [9.283, 0.934, 23.046], [5.785, 2.408, 21.663], [2.314, 0.004, 19.381], [5.788, 4.936, 21.47], [5.796, 9.167, 17.757], [9.31, 8.627, 17.97], [0.528, 2.228, 17.628], [2.195, 6.255, 13.668], [4.038, -0.366, 23.417], [2.288, 2.405, 21.657], [0.537, 2.077, 23.47], [9.336, -0.214, 19.289], [5.784, -0.315, 21.459], [4.037, 7.329, 23.474], [5.544, 6.772, 18.725], [2.287, 7.654, 21.66], [7.497, 3.796, 19.86], [5.788, 6.183, 23.057], [5.591, 1.338, 17.753], [4.023, 2.54, 17.95], [5.785, 0.93, 23.047], [10.58, 4.945, 15.172], [4.023, 4.05, 19.604], [0.529, -0.363, 23.417], [5.761, 0.026, 19.34], [6.614, 5.441, 14.883], [2.052, 4.976, 19.33], [0.754, 7.357, 16.146], [0.244, 6.097, 19.038], [7.633, 0.884, 19.264], [7.534, 4.887, 23.434], [9.286, 6.185, 23.056], [4.034, 2.077, 23.476], [4.037, 3.521, 21.951], [2.284, -0.318, 21.464], [7.94, 5.852, 18.311], [4.037, 4.887, 23.426], [2.601, 6.572, 18.228], [7.646, 1.739, 17.093], [2.008, 3.96, 17.633], [5.882, 7.394, 14.778], [9.548, 0.73, 17.408], [7.572, 7.558, 16.115], [0.219, 6.97, 13.19], [9.35, 9.553, 15.252], [4.123, 4.953, 14.496], [0.112, 3.086, 13.889], [2.137, 5.692, 15.93], [5.673, 4.016, 17.445], [0.497, 1.014, 19.427], [5.567, 2.056, 13.976], [8.513, 5.198, 16.016], [7.076, 0.273, 15.38], [2.706, 0.667, 15.216], [4.13, 7.354, 16.04], [5.096, 9.856, 13.738]]}, "run_times": ["melt and quench of 2 cells with the learned potential PET-MAD, 64 runs (162 atoms): 1,993 to 5,493 s each on 4 vCPUs (AMD EPYC, Intel Xeon).", "r²SCAN relaxation, 126 runs (162 atoms): 98 to 1,571 s each on 16 vCPUs (AMD EPYC, Intel Xeon).", "HSE06 single point, 3 runs (162 atoms): 834 to 1,563 s each on 16 vCPUs (Intel Xeon)."]}